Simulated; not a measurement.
{"formula": "HfZr2Ni3PdAs4", "space_group": "Pm", "property": "relaxed structure and formation energy", "method": {"name": "r²SCAN", "program": "dft", "known_error": "On compounds other than oxides and halides in our tests, it missed measured formation enthalpies by 0.06 eV per atom and volumes by 1.6% on average. Its competing phases and elements may have used any of our builds. Put on one zero, their energies agreed within 0.13 meV per atom in nine of ten, but about one magnetic run in fifty ended in another state."}, "notes": ["A learned potential took the relaxation's first steps, and DFT finished it. No distortion of lower symmetry was looked for, except any that an order of spins or orbitals brings, so the crystal may be unstable against one.", "The values with spin–orbit coupling rest on a further run, with no atom moved. All the others leave it out.", "The hull is built from a list of measured and predicted phases of these elements, in the same method. Most of those were relaxed by a learned potential and then loosely by DFT, which in a few left the potential's cell as it was.", "In our tests the cohesive energies of 22 transition metals missed by 0.4 eV per atom on average, and a compound carries its elements' errors in proportion.", "The states at the Fermi level are averaged over about 0.1 eV.", "A label such as Zr1 counts that element's sites, in the structure's order.", "The formation energy is relative to hcp Hf, ω-Zr (lower in r²SCAN than its usual form), ferromagnetic fcc Ni, fcc Pd (ferromagnetic in r²SCAN, unlike the real metal; the moments lower that metal by about 10 meV per Pd atom) and black As (not its usual form).", "Our list of phases has no other structure of this formula, so none was compared."], "structure": {"cell": {"a": 6.523, "b": 3.83, "c": 7.323, "beta": 89.97}, "sites": [["Hf", "1a", 0, 0, 0], ["Zr", "1a", 0.4863, 0, 0.8749], ["Zr", "1b", 0.5463, 0.5, 0.4911], ["Ni", "1a", 0.3939, 0, 0.2428], ["Ni", "1b", 0.1769, 0.5, 0.7465], ["Ni", "1b", 0.6415, 0.5, 0.1254], ["Pd", "1a", 0.8793, 0, 0.6132], ["As", "1a", 0.2597, 0, 0.5549], ["As", "1a", 0.7704, 0, 0.2882], ["As", "1b", 0.2709, 0.5, 0.0833], ["As", "1b", 0.7811, 0.5, 0.8197]], "relaxed_in": "r²SCAN", "before_relaxation": {"source": "a calculated one from the Open Quantum Materials Database", "space_group": "Pm", "cell": {"a": 6.544, "b": 3.85, "c": 7.408, "beta": 90.07}, "sites": [["Hf", "1a", 0, 0, 0], ["Zr", "1a", 0.4861, 0, 0.8713], ["Zr", "1b", 0.5485, 0.5, 0.4915], ["Ni", "1a", 0.397, 0, 0.2412], ["Ni", "1b", 0.1755, 0.5, 0.7439], ["Ni", "1b", 0.6482, 0.5, 0.125], ["Pd", "1a", 0.8823, 0, 0.615], ["As", "1a", 0.2605, 0, 0.5507], ["As", "1a", 0.7764, 0, 0.2903], ["As", "1b", 0.2738, 0.5, 0.0804], ["As", "1b", 0.7816, 0.5, 0.8193]]}}, "values": {"formation_energy_eV_per_atom": -0.842, "energy_above_hull_meV_per_atom": 41, "cohesive_energy_eV_per_atom": 5.14, "band_gap_eV": 0.0, "states_at_fermi_level_per_eV_per_atom": 0.14, "unenhanced_sommerfeld_coefficient_mJ_per_K2_per_mol_of_atoms": 0.32, "density_g_per_cm3": 8.56, "volume_Å3_per_atom": 16.63, "magnetic_order": "none", "formation_energy_with_spin_orbit_eV_per_atom": -0.841, "band_gap_with_spin_orbit_eV": 0.0, "states_at_fermi_level_with_spin_orbit_per_eV_per_atom": 0.14, "dimensions_of_bonding": 3, "is_polar": true, "nearest_neighbours_Å": {"Ni–As": 2.38, "Pd–As": 2.48, "Hf–As": 2.59, "Zr–As": 2.72}, "neighbours": {"Hf": "5 As (1 at 2.59, 2 at 2.68 and 2 at 2.73 Å), 5 Ni (2 at 2.91, 1 at 3.13 and 2 at 3.16 Å), 1 Pd at 2.94 Å and 2 Zr at 3.30 and 3.47 Å [1 more As at 3.67 Å]", "Zr1": "5 As (2 at 2.74, 1 at 2.77 and 2 at 2.82 Å), 5 Ni (1 at 2.76, 2 at 2.84 and 2 at 2.94 Å), 1 Pd at 3.20 Å, 2 Hf at 3.30 and 3.47 Å and 2 Zr at 3.42 Å [1 more As at 3.55 Å]", "Zr2": "5 As (2 at 2.72, 2 at 2.83 and 1 at 2.85 Å), 4 Ni (1 at 2.75, 2 at 2.82 and 1 at 3.05 Å), 2 Pd at 3.03 Å and 2 Zr at 3.42 Å [1 more As at 3.49 Å]", "Ni1": "4 As (2 at 2.38, 1 at 2.45 and 1 at 2.48 Å), 2 Ni at 2.65 Å, 3 Zr (1 at 2.76 and 2 at 2.82 Å) and 1 Hf at 3.13 Å [NiAs₄ tetrahedron, angles 103 to 114°]", "Ni2": "4 As (2 at 2.43, 1 at 2.54 and 1 at 2.64 Å), 2 Pd at 2.90 Å, 2 Hf at 2.91 Å and 3 Zr (2 at 2.94 and 1 at 3.05 Å) [NiAs₄ tetrahedron, angles 92 to 120°]", "Ni3": "4 As (2 at 2.41, 1 at 2.42 and 1 at 2.44 Å), 2 Ni at 2.65 Å, 3 Zr (1 at 2.75 and 2 at 2.84 Å) and 2 Hf at 3.16 Å [NiAs₄ tetrahedron, angles 105 to 114°]", "Pd": "4 As (1 at 2.48 and 3 at 2.52 Å), 2 Ni at 2.90 Å, 1 Hf at 2.94 Å and 3 Zr (2 at 3.03 and 1 at 3.20 Å) [PdAs₄ tetrahedron, angles 97 to 120°]", "As1": "3 Ni (2 at 2.43 and 1 at 2.45 Å), 1 Pd at 2.52 Å and 3 Zr (2 at 2.72 and 1 at 2.77 Å)", "As2": "3 Ni (2 at 2.41 and 1 at 2.48 Å), 1 Pd at 2.48 Å, 1 Hf at 2.59 Å and 2 Zr at 2.83 Å", "As3": "4 Ni (2 at 2.38, 1 at 2.44 and 1 at 2.54 Å), 2 Hf at 2.68 Å and 2 Zr at 2.82 Å", "As4": "2 Ni at 2.42 and 2.64 Å, 2 Pd at 2.52 Å, 2 Hf at 2.73 Å and 3 Zr (2 at 2.74 and 1 at 2.85 Å)"}, "shortest_distances_of_other_pairs_Å": {"Hf–Hf": 3.83, "Pd–Pd": 3.83}, "lowest_mixture_of_other_formulas": [{"formula": "Zr2Ni3As3", "space_group": "Pnma", "share_of_atoms": 0.623, "formation_energy_eV_per_atom": -0.861, "structure_is_from": "OQMD"}, {"formula": "Hf3Pd4As4", "space_group": "Pm", "share_of_atoms": 0.143, "formation_energy_eV_per_atom": -0.847, "structure_is_from": "OQMD"}, {"formula": "Hf3Ni3As4", "space_group": "I-43d", "share_of_atoms": 0.13, "formation_energy_eV_per_atom": -0.851, "structure_is_from": "Alexandria"}, {"formula": "ZrAs", "space_group": "P6_3/mmc", "share_of_atoms": 0.052, "formation_energy_eV_per_atom": -1.332, "structure_is_from": "the Materials Project"}, {"formula": "HfPd3", "space_group": "P6_3/mmc", "share_of_atoms": 0.052, "formation_energy_eV_per_atom": -0.881, "structure_is_from": "the Materials Project"}], "energy_above_that_mixture_meV_per_atom": 41}, "notes_on_the_results": {"notes": ["Through its 5 As, Hf shares edges with 2 Hf, 2 Zr, 5 Ni and 1 Pd, and corners with 8 Zr, 5 Ni and 3 Pd. Through its 5 As, Zr1 shares edges with 2 Hf, 4 Zr, 5 Ni and 1 Pd, and corners with 4 Hf, 5 Ni and 3 Pd. Through its 5 As, Zr2 shares edges with 4 Zr, 4 Ni and 2 Pd, and corners with 4 Hf, 6 Ni and 2 Pd. Through its 4 As, Ni1 shares edges with 1 Hf, 3 Zr and 2 Ni, and corners with 3 Hf, 3 Zr, 6 Ni (Ni–As–Ni 107 to 128°) and 2 Pd. Through its 4 As, Ni2 shares edges with 2 Hf, 3 Zr and 2 Pd, and corners with 5 Zr and 8 Ni (Ni–As–Ni 104 to 128°). Through its 4 As, Ni3 shares edges with 2 Hf, 3 Zr and 2 Ni, and corners with 2 Hf, 3 Zr, 4 Ni (Ni–As–Ni 105 to 124°) and 4 Pd. Through its 4 As, Pd shares edges with 1 Hf, 3 Zr and 2 Ni, and corners with 3 Hf, 5 Zr, 6 Ni and 2 Pd (Pd–As–Pd 99°).", "No lower state came from starting with parallel spins.", "It has no gap, as the valence and conduction bands overlap, by at least 0.29 eV.", "With spin–orbit coupling it has no gap, as the valence and conduction bands overlap by at least 0.27 eV. Without it there is none, as they overlap by at least 0.29 eV. The two overlaps come from different k-points, so a change in them needn't all be the coupling's."]}, "run_times": {"relaxation_and_ground_state": ["The learned potential PET-OMat, first guess at the structure, which DFT may not use (11 atoms): 11 s on 4 vCPUs (AMD EPYC).", "r²SCAN single point, 2 runs (11 atoms): 19 s (168 k-points, light settings) and 21 s (48 k-points, spin-polarised) on 4 vCPUs (AMD EPYC).", "r²SCAN single point, 3 runs (11 atoms): from 13 s (168 k-points, spin-polarised, light settings) to 22 s (480 k-points) on 16 vCPUs (AMD EPYC), summing to 52 s.", "r²SCAN relaxation (11 atoms, 210 k-points, 6 steps): 23 s on 16 vCPUs (AMD EPYC).", "r²SCAN single point with band energies, 3 runs (11 atoms, 240 k-points): from 17 s (bands at 44 k-points) to 83 s (bands at 1,109 k-points) on 16 vCPUs (AMD EPYC), summing to 2.2 min.", "r²SCAN single point with band energies (11 atoms, 240 k-points, bands at 15 k-points): 38 s on 4 vCPUs (AMD EPYC).", "r²SCAN single point with density of states (11 atoms, 96 k-points, 768-point k-mesh for the density of states): 17 s on 16 vCPUs (AMD EPYC).", "r²SCAN+SOC single point with density of states (11 atoms, 96 k-points, 768-point k-mesh for the density of states): 88 s on 16 vCPUs (AMD EPYC).", "r²SCAN+SOC single point with band energies (11 atoms, 96 k-points, bands at 15 k-points): 30 s on 16 vCPUs (AMD EPYC).", "Together these used 98 vCPU-minutes."]}}